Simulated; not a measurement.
{"formula": "Ca3LaZn8", "space_group": "P3m1", "property": "relaxed structure and formation energy", "method": {"name": "r²SCAN", "program": "dft", "known_error": "On alloys and other crystals with few anions or none in our tests, it missed measured formation enthalpies by 0.05 eV per atom and volumes by 1.5% on average. Its competing phases and elements may have used any of our builds. Put on one zero, their energies agreed within 0.13 meV per atom in nine of ten, but about one magnetic run in fifty ended in another state."}, "notes": ["A learned potential took the relaxation's first steps, and DFT finished it. No distortion of lower symmetry was looked for, except any that an order of spins or orbitals brings, so the crystal may be unstable against one.", "The hull is built from a list of measured and predicted phases of these elements, in the same method. Most of those were relaxed by a learned potential and then loosely by DFT, which in a few left the potential's cell as it was.", "The states at the Fermi level are averaged over about 0.1 eV.", "A label such as Ca1 counts that element's sites, in the structure's order.", "The formation energy is relative to fcc Ca, double hcp La and hcp Zn.", "Our list of phases has no other structure of this formula, so none was compared."], "structure": {"cell": {"a": 5.604, "c": 8.773}, "sites": [["Ca", "1a", 0, 0, 0], ["Ca", "1a", 0, 0, 0.384], ["Ca", "1b", "1/3", "2/3", 0.4952], ["La", "1b", "1/3", "2/3", 0.8864], ["Zn", "1c", "2/3", "1/3", 0.4424], ["Zn", "1c", "2/3", "1/3", 0.9391], ["Zn", "3d", 0.505, 0.495, 0.1939], ["Zn", "3d", 0.8309, 0.1691, 0.6892]], "relaxed_in": "r²SCAN", "before_relaxation": {"source": "a calculated one from the Alexandria database", "space_group": "P3m1", "cell": {"a": 5.667, "c": 8.86}, "sites": [["Ca", "1a", 0, 0, 0], ["Ca", "1a", 0, 0, 0.384], ["Ca", "1b", "1/3", "2/3", 0.4935], ["La", "1b", "1/3", "2/3", 0.8825], ["Zn", "1c", "2/3", "1/3", 0.4415], ["Zn", "1c", "2/3", "1/3", 0.939], ["Zn", "3d", 0.5025, 0.4975, 0.1915], ["Zn", "3d", 0.832, 0.168, 0.6891]]}}, "values": {"formation_energy_eV_per_atom": -0.301, "energy_above_hull_meV_per_atom": 37, "cohesive_energy_eV_per_atom": 2.13, "band_gap_eV": 0.0, "states_at_fermi_level_per_eV_per_atom": 0.42, "unenhanced_sommerfeld_coefficient_mJ_per_K2_per_mol_of_atoms": 0.99, "density_g_per_cm3": 5.44, "volume_Å3_per_atom": 19.88, "magnetic_order": "none", "dimensions_of_bonding": 3, "is_polar": true, "nearest_neighbours_Å": {"Zn–Zn": 2.69, "Ca–Zn": 3.12, "La–Zn": 3.17}, "neighbours": {"Ca1": "12 Zn (3 at 3.18 and 9 at 3.28 Å), 1 Ca at 3.37 Å and 3 La at 3.39 Å", "Ca2": "12 Zn (3 at 3.14, 6 at 3.26 and 3 at 3.28 Å) and 4 Ca (1 at 3.37 and 3 at 3.38 Å)", "Ca3": "12 Zn (3 at 3.12, 3 at 3.27 and 6 at 3.28 Å), 3 Ca at 3.38 Å and 1 La at 3.43 Å", "La": "12 Zn (3 at 3.17, 3 at 3.27 and 6 at 3.29 Å) and 4 Ca (3 at 3.39 and 1 at 3.43 Å)", "Zn1": "6 Zn at 2.69 Å and 6 Ca (3 at 3.27 and 3 at 3.28 Å) [icosahedron]", "Zn2": "6 Zn (3 at 2.71 and 3 at 2.73 Å), 3 La at 3.27 Å and 3 Ca at 3.28 Å [icosahedron]", "Zn3": "6 Zn at 2.69 to 2.89 Å, 5 Ca (1 at 3.12, 2 at 3.26 and 2 at 3.28 Å) and 1 La at 3.17 Å [icosahedron]", "Zn4": "6 Zn at 2.69 to 2.84 Å, 4 Ca (1 at 3.14, 1 at 3.18 and 2 at 3.28 Å) and 2 La at 3.29 Å [icosahedron]"}, "lowest_mixture_of_other_formulas": [{"formula": "CaZn2", "space_group": "Imma", "share_of_atoms": 0.5, "formation_energy_eV_per_atom": -0.318, "structure_is_from": "the Materials Project"}, {"formula": "CaLaZn4", "space_group": "Imm2", "share_of_atoms": 0.5, "formation_energy_eV_per_atom": -0.359, "structure_is_from": "OQMD"}], "energy_above_that_mixture_meV_per_atom": 37}, "notes_on_the_results": {"notes": ["No lower state came from starting with parallel spins."]}, "run_times": {"relaxation_and_ground_state": ["The learned potential PET-MAD, first guess at the structure, which DFT may not use (12 atoms): 16 s on 4 vCPUs (AMD EPYC).", "r²SCAN single point, 5 runs (12 atoms): from 13 s (196 k-points, light settings) to 33 s (450 k-points) on 4 vCPUs (AMD EPYC), summing to 1.9 min.", "r²SCAN relaxation (12 atoms, 240 k-points, 5 steps): 14 s on 16 vCPUs (AMD EPYC).", "r²SCAN single point with band energies (12 atoms, 240 k-points, bands at 139 k-points): 19 s on 16 vCPUs (AMD EPYC).", "Together these used 18 vCPU-minutes."]}}